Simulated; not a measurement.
{"formula": "Rb3K(O2)3", "space_group": "C2/c", "property": "magnetic ground state among collinear orders", "method": {"name": "r²SCAN", "program": "dft", "known_error": "On oxides and halides that come out as metals without a U in our tests, it told rightly whether a magnet has a net moment or is an antiferromagnet in 25 of 44, and gave moments to 32 of 38 that have no magnetic order. Its competing phases and elements may have used any of our builds. Put on one zero, their energies agreed within 0.13 meV per atom in nine of ten, but about one magnetic run in fifty ended in another state."}, "notes": ["The moments are spins alone, and a site's is that within a sphere whose radius is about 0.4 of its atom's shortest bond.", "A label such as O1 counts that element's sites, in the structure's order.", "r²SCAN can give a metal moments that are too large, or that the real one lacks, and can choose the wrong order."], "caution": "Some of these results are doubtful; see the notes after them.", "structure": {"cell": {"a": 8.895, "b": 13.592, "c": 7.2, "beta": 116.98}, "sites": [["Rb", "4e", 0, 0.211, 0.25], ["Rb", "8f", 0.2217, 0.4758, 0.319], ["K", "4c", 0.25, 0.25, 0], ["O", "8f", 0.0159, 0.3735, 0.5027], ["O", "8f", 0.0497, 0.0893, 0.8551], ["O", "8f", 0.1746, 0.333, 0.6185]], "relaxed_in": "r²SCAN", "starting_structure": "a calculated one from the Alexandria database"}, "values": {"magnetic_order": "ferromagnetic", "kind_of_order_is_decided_in_this_method": false, "net_moment_μB_per_formula_unit": 2.0, "magnetisation_T": 0.12, "site_moments_μB": {"O1": 0.21, "O2": 0.26, "O3": 0.21}, "spin_polarisation_at_fermi_level_percent": -100, "whole_band_gap_of_the_insulating_spin_eV": 3.94, "list_of_orders": [{"order": "parallel spins", "energy_meV_per_magnetic_atom": 0}, {"order": "spins opposed in none of the O–O pairs at 3.41 Å and 2/3 at 3.75 Å", "energy_meV_per_magnetic_atom": 2.2}, {"order": "spins opposed in 2/3 of the O–O pairs at 3.41 Å and none at 3.75 Å", "energy_meV_per_magnetic_atom": 2.2}, {"order": "spins opposed in 1/3 of the O–O pairs at 3.41 Å and 1/3 at 3.75 Å", "energy_meV_per_magnetic_atom": 3.8}]}, "ground_state": {"method": "r²SCAN", "program": "dft", "energy_above_hull_meV_per_atom": 33}, "notes_on_the_results": {"notes": ["By their coarse meshes of k-points, the list's energies can be several meV off.", "The polarisation is averaged over about 0.1 eV, and is negative since it favours the minority spin.", "The crystal's relaxation began in space group R-3c with 20 atoms in the primitive cell, and didn't keep that symmetry.", "Started from a learned potential's guess instead, DFT relaxes the crystal into another form, with space group Cc and 18.83 Å³ per atom, which is 29 meV per atom lower, and which the energy above the hull doesn't count. That form is ferromagnetic, with moments of up to 0.25 μB within atomic spheres.", "The magnetic order is undecided, since the lowest states are too close to rank with confidence. One of them has opposed spins and no net moment, and the values are for another.", "This is the lowest state found from 12 collinear starts. The list's distances and energies, per O, are from rougher runs with fewer k-points, on the structure to which parallel spins first relaxed. With the two compared states relaxed and with the full k-points, the best other state (spins opposed in 2/3 of the pairs at 3.41 Å and none at 3.75 Å) lies 1.6 meV per O higher. The list leaves out further states, from +4.7 up.", "Parallel spins gain 7.7 meV per O by a distortion that changes the crystal's symmetry, to which an opposed order led, and the comparison allows for that.", "It is a half-metal, with its gap in the majority spin. The crystal's O₂ or O₃ groups have unpaired electrons, which r²SCAN spreads into a band. The superoxides of K, Rb and Cs are really insulators (Kováčik et al., 2012, arXiv:1206.1423), and this crystal may well be one too."]}}